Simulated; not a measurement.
{"formula": "NiScF6", "space_group": "R-3", "property": "band gap", "method": {"name": "HSE06, without phonons or spin–orbit coupling", "program": "dft", "known_error": "In our tests on 44 magnetic insulators of 3d metals, HSE06 missed the measured gap, mostly an edge of absorption, by 0.7 eV on average, and was usually too wide."}, "notes": ["Whether the gap is direct is judged in the zone of the magnetic cell, which is twice as large as the crystal's primitive cell and folds its bands.", "Excitations within a partly filled d shell can absorb light far below this gap.", "The remaining notes are on the crystal's structure and ground state.", "r²SCAN+U can choose the wrong magnetic order, or give one to a crystal that really has none."], "values": {"band_gap_eV": 3.57, "gap_type": "indirect", "least_direct_gap_eV": 3.66, "sizes_of_the_largest_moments_within_atomic_spheres_μB": {"Ni": 2.33}}, "structure": {"cell": {"a": 5.159, "c": 13.523}, "sites": [["Ni", "3a", 0, 0, 0], ["Sc", "3b", 0, 0, 0.5], ["F", "18f", 0.06, 0.3454, 0.5861]], "relaxed_in": "r²SCAN+U (U = 2.4 eV on Ni)", "starting_structure": "a calculated one from the Open Quantum Materials Database"}, "ground_state": {"method": "r²SCAN+U", "program": "dft", "energy_above_hull_meV_per_atom": 31, "band_gap_eV": 1.83, "magnetic_order": "antiferromagnetic"}, "run_times": {"this_property": ["HSE06 single point (16 atoms, 32 k-points, spin-polarised): 21 s on 16 vCPUs (AMD EPYC)."]}}